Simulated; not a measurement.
{"formula": "K2FeGe3Se8", "space_group": "P2_1", "property": "relaxed structure and ground state", "method": {"name": "RPBE", "program": "dft", "in_general": "The crystal is relaxed with density functional theory in a plane-wave PAW code, using RPBE, a GGA functional, with spin. DFT starts from a learned potential's guess (PET-MAD or PET-OMat) where that lies near the starting structure, and from the starting structure too where the guess goes far. A few collinear magnetic orders are tried wherever a moment survives, and the relaxation keeps the starting symmetry unless such an order lowers it. All this is at 0 K, for perfectly ordered crystals, without zero-point energy, spin–orbit coupling, a Hubbard U or long-range dispersion forces."}, "structure": {"cell": {"a": 7.726, "b": 13.906, "c": 18.322, "beta": 97.31}, "sites": [["K", "2a", 0.2202, 0, 0.0779], ["K", "2a", 0.241, 0.5809, 0.5661], ["K", "2a", 0.2467, 0.6581, 0.1963], ["K", "2a", 0.2397, 0.9448, 0.6922], ["Fe", "2a", 0.0129, 0.3171, 0.0938], ["Fe", "2a", 0.4484, 0.7873, 0.3851], ["Ge", "2a", 0.0519, 0.269, 0.6009], ["Ge", "2a", 0.2468, 0.2737, 0.9301], ["Ge", "2a", 0.2782, 0.245, 0.266], ["Ge", "2a", 0.2782, 0.3276, 0.4318], ["Ge", "2a", 0.3165, 0.3548, 0.771], ["Ge", "2a", 0.4878, 0.832, 0.8889], ["Se", "2a", 0.002, 0.843, 0.5236], ["Se", "2a", 0.0492, 0.1828, 0.1832], ["Se", "2a", 0.0352, 0.7534, 0.0349], ["Se", "2a", 0.0736, 0.4093, 0.6841], ["Se", "2a", 0.2049, 0.675, 0.3873], ["Se", "2a", 0.2258, 0.9262, 0.889], ["Se", "2a", 0.2317, 0.4073, 0.3117], ["Se", "2a", 0.2539, 0.4294, 0.104], ["Se", "2a", 0.2665, 0.1917, 0.8129], ["Se", "2a", 0.3, 0.4361, 0.8879], ["Se", "2a", 0.3147, 0.1653, 0.3862], ["Se", "2a", 0.3136, 0.1739, 0.6123], ["Se", "2a", 0.4057, 0.8789, 0.2666], ["Se", "2a", 0.4366, 0.7357, 0.7739], ["Se", "2a", 0.4882, 0.8982, 0.492], ["Se", "2a", 0.4826, 0.2077, 0.0141]], "relaxed_in": "RPBE", "starting_structure": "a calculated one from the Materials Project", "before_relaxation": {"space_group": "P2_1", "cell": {"a": 7.582, "b": 12.625, "c": 17.846, "beta": 95.96}, "sites": [["K", "2a", 0.2229, 0, 0.0796], ["K", "2a", 0.2371, 0.6272, 0.5769], ["K", "2a", 0.2416, 0.6771, 0.2055], ["K", "2a", 0.258, 0.961, 0.6949], ["Fe", "2a", 0.0072, 0.3177, 0.0915], ["Fe", "2a", 0.4475, 0.8212, 0.3933], ["Ge", "2a", 0.0466, 0.2978, 0.5969], ["Ge", "2a", 0.2521, 0.2724, 0.9267], ["Ge", "2a", 0.2663, 0.2475, 0.2649], ["Ge", "2a", 0.2718, 0.3609, 0.4273], ["Ge", "2a", 0.3112, 0.3852, 0.7688], ["Ge", "2a", 0.4876, 0.8374, 0.8935], ["Se", "2a", 0.0084, 0.8927, 0.5247], ["Se", "2a", 0.0278, 0.1772, 0.1863], ["Se", "2a", 0.0289, 0.7333, 0.034], ["Se", "2a", 0.0569, 0.4449, 0.6875], ["Se", "2a", 0.2132, 0.6924, 0.3937], ["Se", "2a", 0.2235, 0.943, 0.8922], ["Se", "2a", 0.2246, 0.4322, 0.2998], ["Se", "2a", 0.2452, 0.4403, 0.0973], ["Se", "2a", 0.2774, 0.1991, 0.8014], ["Se", "2a", 0.2897, 0.4571, 0.894], ["Se", "2a", 0.2993, 0.1762, 0.3925], ["Se", "2a", 0.3161, 0.1976, 0.6], ["Se", "2a", 0.4106, 0.922, 0.2736], ["Se", "2a", 0.4441, 0.7281, 0.7779], ["Se", "2a", 0.4829, 0.9402, 0.5033], ["Se", "2a", 0.4987, 0.2022, 0.0069]]}}, "values": {"volume_Å3_per_atom": 34.87, "density_g_per_cm3": 3.35, "formation_energy_eV_per_atom": -0.536, "band_gap_eV": 0.27, "least_direct_gap_eV": 0.34, "magnetic_order": "ferrimagnetic", "net_spin_moment_μB_per_formula_unit": 0.0, "largest_atomic_spin_moment_μB": 3.22}, "notes_on_the_results": {"notes": ["Relaxed K₂FeGe₃Se₈: space group P2_1, 56 atoms in the primitive cell, 34.87 Å³ per atom, 3.35 g/cm³", "Neighbours: K1 has 7 Se at 3.55 to 4.24 Å [1 more Se at 4.42 Å]. K2 has 6 Se at 3.51 to 4.11 Å [1 more Se at 4.47 Å]. K3 has 7 Se at 3.46 to 4.09 Å and 1 Fe at 4.03 Å [2 more Se at 4.57 to 4.66 Å]. K4 has 7 Se at 3.53 to 4.13 Å [1 more Se at 4.40 Å]. Fe1 and Fe2 have 4 Se at 2.42 to 2.50 Å [FeSe₄ tetrahedron, angles 100 to 114°]. Ge1, Ge2 and Ge6 have 4 Se at 2.37 to 2.49 Å [GeSe₄ tetrahedron, angles 97 to 115°]. Ge3, Ge4 and Ge5 have 4 Se at 2.35 to 2.45 Å [GeSe₄ tetrahedron, angles 97 to 119°]. Se1, Se7 and Se9 have 2 Ge at 2.42 to 2.49 Å (83 to 103° apart) and 3 K at 3.67 to 4.13 Å. Se2, Se8, Se12 and Se15 have 1 Ge at 2.35 to 2.40 Å, 1 Fe at 2.42 to 2.48 Å (Ge–Se–Fe 99 to 106°) and 1 K at 3.54 to 3.61 Å. Se3, Se5 and Se6 have 1 Ge at 2.37 to 2.41 Å, 1 Fe at 2.44 to 2.50 Å (Ge–Se–Fe 101 to 108°) and 2 K at 3.46 to 3.76 Å. Se4, Se11, Se14 and Se16 have 2 Ge at 2.41 to 2.48 Å (83 to 101° apart) and 1 K at 3.53 to 3.80 Å. Se10 has 2 Ge at 2.44 Å (83° apart) and 2 K at 3.79 and 4.24 Å. Se13 has 1 Ge at 2.36 Å, 1 Fe at 2.50 Å (Ge–Se–Fe 99°) and 2 K at 3.49 and 3.95 Å. The shortest Ge–Ge distance is 3.23 Å and Fe–Ge 3.68 Å.", "DFT ends in this structure both from the starting structure and from a learned potential's guess.", "Formation energy: −0.536 eV per atom, from bcc K (space group Im-3m), ferromagnetic bcc Fe (space group Im-3m), Ge (space group Fd-3m) and trigonal Se (space group P3_121).", "Magnetism: ferrimagnetic, with no net moment. Its opposed Fe moments are equal, as in an antiferromagnet, and it counts as ferrimagnetic only because no symmetry relates their sites. Spins are parallel out to 8.12 Å, and opposed in all of the Fe1–Fe2 pairs at 8.83 Å and in all at 9.05 Å. The moments within atomic spheres, whose radii are about 0.4 of each atom's shortest bond and so grow with it, are Fe1 3.22, Fe2 −3.22, Se2 0.05, Se3 0.05, Se5 −0.05, Se6 0.05, Se8 0.07, Se12 −0.07, Se13 −0.05, Se15 −0.05 μB.", "No state is clearly lower than this one, of those found from 28 collinear starts. On the structure relaxed from parallel spins, rougher runs with fewer k-points give the states these energies in meV per Fe, by the share of pairs that are opposed: none of Fe1–Fe1 at 7.73 Å, none at 7.75 Å, all of Fe2–Fe2 at 8.12 Å and all of Fe1–Fe2 at 8.83 Å, −2.6; none of Fe1–Fe1 at 7.73 Å, all at 7.75 Å, all of Fe2–Fe2 at 8.12 Å and none of Fe1–Fe2 at 8.83 Å, −2.4; this order (none of Fe1–Fe1 at 7.73 Å, none at 7.75 Å, none of Fe2–Fe2 at 8.12 Å and all of Fe1–Fe2 at 8.83 Å), −2.3; all of Fe1–Fe1 at 7.73 Å, all at 7.75 Å, all of Fe2–Fe2 at 8.12 Å and all of Fe1–Fe2 at 8.83 Å, −1.4; parallel, 0. With the full k-points, and relaxed only where that promised a gain, this state lies 2.3 meV per Fe below parallel spins. Relaxing this order promised next to no gain, so its structure is the one to which the parallel start relaxed. The list leaves out further states, from −1.9 up.", "Band gap (RPBE): 0.27 eV, from the top of the valence bands at the zone-boundary point k = (0.5, 0, −0.5) in the spin of the negative moments to the bottom of the conduction bands at Γ in the other. The least direct gap within one spin is 0.34 eV, at the zone-boundary point k = (0.5, 0, −0.5). Here k is in the reciprocal axes of the conventional cell."]}, "run_times": {"this_calculation": ["The learned potential PET-OMat, first guess at the structure, which DFT may not use (56 atoms): 21 s on 4 vCPUs (AMD EPYC).", "RPBE single point, 41 runs: from 22 s (56 atoms, 8 k-points, light settings) to 4.5 min (112 atoms, 18 k-points, spin-polarised) on 16 vCPUs, summing to 62 min.", "RPBE relaxation, 4 runs (56 atoms, spin-polarised): from 44 s (6 k-points, 2 steps) to 11 min (16 k-points, 8 steps) on 16 vCPUs (AMD EPYC), summing to 15 min.", "RPBE single point with band energies, 2 runs (56 atoms, 36 k-points, spin-polarised): 3.1 min (bands at 16 k-points) and 6.4 min (bands at 62 k-points) on 16 vCPUs (AMD EPYC).", "Together these used 23 vCPU-hours."]}}